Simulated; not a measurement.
{"property": "formation energy and charge levels of a defect in a 2D semiconductor or insulator", "host": "monolayer MoTe₂ (2H)", "formula": "MoTe2", "defect": "an interstitial of Si inside the layer", "symbol": "Si_i", "series": ["Interstitials in monolayer MoTe₂, with what is put in changing", "Monolayers with Si as an interstitial, with the host changing"], "method": "Plane-wave PAW DFT in our DFT code, on a free-standing monolayer that repeats only in its plane, with no symmetry and no vibrations. r²SCAN+rVV10 made 92 rough relaxations in a cell of 36 sites at one k-point, from different sites, remade bonds, random moves and net spins, and from the lowest neutral shapes among 120 relaxations in the learned potential PET-MAD and in another. r²SCAN+rVV10 relaxed the lowest few at each charge in the main cell of 108 sites at Γ, and HSE06, which has no dispersion here, relaxed the lowest few of those, and each charge's shape at the next. r²SCAN+rVV10 also tried HSE06's lowest. rev-vdW-DF2 relaxed only r²SCAN+rVV10's lowest, or failing that HSE06's. Each of these three functionals has its own lattice, which is held. Forces were brought under 0.025 eV/Å. The charges from −2 to +2 were tried. The screened hybrid is a single point on HSE06's structure. It is r²SCAN with a share of exact exchange that follows the sheet's calculated screening, from 5% at short range to 100% at long range. Spin–orbit coupling is only in the values that name it, which are single points with any moment along the normal. Each listed charge's lowest state in the main cell was tested by our DFT code's search for lower electronic states. A charged cell is corrected to a lone defect by our own form of the dielectric-slab correction (after Komsa and others, Phys. Rev. X 4, 031044), with r²SCAN+rVV10's static polarisabilities and the far atoms' potentials.", "lab_check_and_known_error": "This kind missed its lab check for levels, sites and ionisation energies, and passed it for the type of doping. The levels were measured by tunnelling in Mo and W dichalcogenides on substrates, while these sheets are free, and are themselves uncertain by 0.1 to 0.35 eV. With spin–orbit shifts added, HSE06's one-electron levels missed 21 measured depths by 0.30 eV on average (14% of the gap, against a mark of 10%), mostly by being shallower, and ordered 87% of clearly different pairs rightly. Its charge transition levels missed 12 by 0.29 eV (15%), the screened hybrid's by 0.27 (14%), and both ordered only 55% rightly. HSE06 had the measured type of doping in 24 of 26 cases, and the site, shape or spin in 10 of 14, some of them measured on thicker crystals, and two hosts' ionisation energies missed by 3% on average. Before doubtful measurements were set aside those were 25 of 29, 10 of 15 and, for three hosts, 6%. No formation energy was checked against a measurement. In r²SCAN+rVV10, and mostly in Mo and W dichalcogenides, a cell about twice as large moved formation energies and levels by 0.02 eV on average (under 1% of the mean energy or gap), though a shallow carrier's can move by 0.2. In that functional VASP repeated 49 formation energies to 0.02 eV on average (0.7% of their mean size), and 99 levels to under 0.01 eV (0.3% of the gap). In 59 cases from across this kind, a search with three times the starts found an HSE06 state that was over 0.1 eV lower (4% of a typical gap) at 10 of 195 charges, by up to 0.85 eV, though at none in a Mo or W dichalcogenide.", "definitions": "A defect counts as named while its guests stay near their sites and no other atom leaves its own by most of a bond. Other defects of the same atoms, such as swaps, weren't searched in full. Charge transition levels are thermodynamic, between the lowest shapes and spins found at each charge, and include the weakly screened energy of charging a sheet in vacuum. Of the band gaps, only the screened hybrid's and G₀W₀'s have that energy too, so a level just beyond another method's edge (a negative depth) can be inside a free sheet's gap. The screened hybrid's depths can be a few tenths of an eV too large, as its gap is mostly wider than G₀W₀'s and lacks spin–orbit coupling. A substrate or a dielectric would narrow the gap, and make donors and acceptors shallower. A carrier spreads over the cell if its mean weight on the outer half of the atoms is over 60% of that on all. A charge that is only such a carrier isn't counted, and a method that doesn't hold a charge has no value for its levels. A defect that is positive at mid-gap acts as a donor, and one that is negative as an acceptor, while a neutral one may still be a deep trap. There two charges are given where a level lies within 0.1 eV, and a neutral defect's spread carrier counts as given up. The screening length is 2π times the in-plane polarisability. One-electron levels are Kohn–Sham eigenvalues above that method's valence band, aligned by the far atoms with no charge correction. They're among the ten bands on either side of the last filled one, less those that spread over the cell. Without spin or spin–orbit coupling each holds two electrons. HSE06's solid reservoirs have r²SCAN+rVV10's cells, which are scaled to its own minimum unless they hold layers, chains or molecules. In a limit that is rich in one of the host's elements, the monolayer sets the other's, and no further compound is considered. A method in which the monolayer is unstable against its elements has no such limits. Heights count from the bent sheet, and nearest atoms are in Å from the defect's middle, with z along the normal. Moments are Hirshfeld's. A small v is a vacancy.", "notes": ["At the charge +2, HSE06 didn't hold a further hole at the defect.", "In HSE06 the level to the charge -2 lies well inside the conduction band, and isn't listed.", "In the screened hybrid the charge +1 is stable over less than 0.15 eV, which is within the method's error.", "In HSE06 and the screened hybrid the charge -1 is stable over less than 0.15 eV, which is within the method's error."], "host_values": {"lattice_constants_Å": {"HSE06": [3.512], "r²SCAN+rVV10": [3.54], "rev-vdW-DF2": [3.538]}, "bonds_in_HSE06_Å": {"Mo–Te": [2.7]}, "band_gap_eV": {"HSE06": 1.57, "screened hybrid": 1.9, "r²SCAN+rVV10": 1.17, "rev-vdW-DF2": 1.11, "r²SCAN+rVV10 with spin–orbit coupling": 1.04, "G₀W₀ from r²SCAN, on HSE06's structure": 1.67}, "valence_band_from_the_vacuum_eV": {"HSE06": -5.22, "screened hybrid": -5.4, "r²SCAN+rVV10": -5.08, "rev-vdW-DF2": -5.08, "r²SCAN+rVV10 with spin–orbit coupling": -4.95}, "static_screening_length_in_r²SCAN+rVV10_Å": 67.6, "carriers_trapped_by_the_perfect_sheet": {"about": "In the same cells and methods, the sheet with no defect was searched for a pair of holes or of electrons that traps itself, from joined atoms and broken bonds, and in HSE06 for a single carrier, from a few distortions. A positive depth means that they are lower trapped than in the band, and a negative one that the state is metastable. No barrier to trapping was calculated, and none of this was checked against a measurement.", "states": [{"carriers": "an electron", "structure_in_HSE06": "No bond is made or broken. The largest moment is 0.78 μB, on Mo.", "transition": "(0/-1)", "below_the_conduction_band_eV": {"HSE06": -0.06, "screened hybrid": 0.02}}, {"carriers": "two electrons", "structure_in_HSE06": "No bond is made or broken. The largest moment is 0.80 μB, on Mo.", "transition": "(0/-2)", "below_the_conduction_band_eV": {"HSE06": -0.33, "screened hybrid": -0.24}}]}, "formation_energy_eV_per_formula_unit": {"HSE06": -1.0, "r²SCAN+rVV10": -0.66, "rev-vdW-DF2": -0.53}}, "formation_energy_when_neutral_eV": {"from diamond-structure Si": {"HSE06": 0.93, "r²SCAN+rVV10": 1.13, "rev-vdW-DF2": 1.18}}, "energy_released_as_the_free_neutral_atom_joins_the_sheet_eV": {"HSE06": 3.64, "r²SCAN+rVV10": 3.67, "rev-vdW-DF2": 3.44}, "charge_with_the_Fermi_level_at_mid_gap": {"HSE06": "0", "screened hybrid": "0", "r²SCAN+rVV10": "0", "rev-vdW-DF2": "0"}, "charges_stable_within_the_gap": {"HSE06": [0, -1], "screened hybrid": [1, 0, -1]}, "charge_transition_levels": [{"transition": "(+1/0)", "from_the_vacuum_eV": {"HSE06": -5.36, "screened hybrid": -5.27, "r²SCAN+rVV10": -5.3, "rev-vdW-DF2": -5.29, "r²SCAN+rVV10 with spin–orbit coupling": -5.25}, "above_the_valence_band_eV": {"HSE06": -0.14, "screened hybrid": 0.13, "r²SCAN+rVV10": -0.22, "rev-vdW-DF2": -0.21, "r²SCAN+rVV10 with spin–orbit coupling": -0.31}, "below_the_conduction_band_eV": {"HSE06": 1.71, "screened hybrid": 1.77, "r²SCAN+rVV10": 1.39, "rev-vdW-DF2": 1.31, "r²SCAN+rVV10 with spin–orbit coupling": 1.35}}, {"transition": "(0/-1)", "from_the_vacuum_eV": {"HSE06": -3.68, "screened hybrid": -3.62, "r²SCAN+rVV10": -3.67, "r²SCAN+rVV10 with spin–orbit coupling": -3.66}, "above_the_valence_band_eV": {"HSE06": 1.53, "screened hybrid": 1.78, "r²SCAN+rVV10": 1.4, "r²SCAN+rVV10 with spin–orbit coupling": 1.29}, "below_the_conduction_band_eV": {"HSE06": 0.04, "screened hybrid": 0.13, "r²SCAN+rVV10": -0.23, "r²SCAN+rVV10 with spin–orbit coupling": -0.25}, "notes_on_the_results": {"caution": ["In HSE06 and the screened hybrid the perfect sheet's own level for trapped electrons is deeper than this one or within 0.2 eV of it, so in this step the defect holds them little better, if at all."]}}], "agreement_of_the_methods": "HSE06, r²SCAN+rVV10 and rev-vdW-DF2 agree on the sign of the formation energy from the elements, and span 0.25 eV, or 21% of the largest. HSE06, screened hybrid, r²SCAN+rVV10 and rev-vdW-DF2 agree on its charge at mid-gap. From the vacuum, the 4 functionals' (+1/0) levels span 0.09 eV, or 6% of HSE06's gap. From the vacuum, the 3 functionals' (0/-1) levels span 0.06 eV, or 4% of HSE06's gap.", "states": [{"charge": 1, "method": "HSE06", "net_spin_μB": 1, "structure": "One Si lies in the sheet's middle plane, in a hollow, with 3 Mo at 2.32 and 2.38 (×2) Å and 6 Te at 2.70 (×4) and 2.82 (×2) Å.", "largest_moments_μB": ["Mo 0.30", "Mo 0.30", "Mo 0.10", "Mo 0.09", "Mo 0.06"], "Bader_charges_e": ["Si +0.67"], "one_electron_levels_in_the_gap_eV": {"HSE06": ["0.35: down, empty, 60% on Mo, 33% on Te, 7% on Si"], "r²SCAN+rVV10 with spin–orbit coupling": ["0.01: empty"]}, "charge_correction_eV": 0.67, "nearest_atoms": ["Si 0.00 0.00 0.00", "Mo -2.01 -1.16 0.00", "Mo 2.10 -1.11 0.00", "Mo 0.09 2.38 0.00", "Te 0.07 -2.03 1.77", "Te 0.07 -2.03 -1.77", "Te -1.73 1.08 -1.77", "Te -1.73 1.08 1.77", "Te 1.92 1.11 -1.74", "Te 1.92 1.11 1.75", "Mo 0.07 -4.04 0.00", "Mo -3.47 2.09 0.00"]}, {"charge": 0, "method": "HSE06", "net_spin_μB": 0, "structure": "One Si lies in the sheet's middle plane, in a hollow, with 3 Mo at 2.36 Å and 6 Te at 2.73 Å.", "Bader_charges_e": ["Si +0.86"], "one_electron_levels_in_the_gap_eV": {"HSE06": [], "r²SCAN+rVV10 with spin–orbit coupling": []}, "nearest_atoms": ["Si 0.00 0.00 -0.01", "Mo 0.00 2.36 -0.01", "Mo -2.04 -1.18 -0.01", "Mo 2.04 -1.18 -0.01", "Te -1.82 1.05 -1.75", "Te 1.82 1.05 -1.75", "Te 0.00 -2.11 -1.75", "Te 1.82 1.05 1.74", "Te -1.82 1.05 1.74", "Te 0.00 -2.10 1.74", "Mo 3.58 2.07 -0.01", "Mo -3.58 2.07 -0.01", "Mo 0.00 -4.14 0.00"], "next_states_found": [{"higher_by_eV": {"HSE06": 0.79}, "net_spin_μB": 0, "structure": "One Mo lies in the sheet's middle plane, in a hollow, with 1 Si at 2.46 Å, 2 Mo at 2.59 Å and 6 Te at 2.68 (×2), 2.73 (×2) and 2.82 (×2) Å. One Si lies 1.02 Å sideways from a site of Mo, with 3 Mo at 2.46, 2.66 and 2.87 Å and 4 Te at 2.54 (×2) and 2.81 (×2) Å. From it, that site's other neighbours are 2 Te at 3.61 Å."}]}, {"charge": -1, "method": "HSE06", "net_spin_μB": 1, "structure": "One Si lies in the sheet's middle plane, in a hollow, with 3 Mo at 2.36 Å and 6 Te at 2.73 Å.", "largest_moments_μB": ["Mo 0.83", "Mo 0.22", "Mo 0.14", "Mo 0.12", "Mo -0.09", "Mo -0.09", "Mo -0.07"], "Bader_charges_e": ["Si +0.82"], "one_electron_levels_in_the_gap_eV": {"HSE06": ["0.66: up, filled, 72% on Mo, 27% on Te", "0.02: down, filled, 61% on Mo, 34% on Te", "0.21: down, filled, 69% on Mo, 30% on Te"], "r²SCAN+rVV10 with spin–orbit coupling": ["0.10: filled", "0.72: filled"]}, "charge_correction_eV": 0.62, "nearest_atoms": ["Si 0.00 0.00 0.00", "Mo 2.09 -1.10 0.00", "Mo -2.05 -1.17 0.00", "Mo -0.03 2.37 0.00", "Te 0.01 -2.13 1.71", "Te 0.01 -2.13 -1.70", "Te 1.79 1.08 1.76", "Te 1.79 1.08 -1.75", "Te -1.84 1.05 1.74", "Te -1.84 1.05 -1.74", "Mo 3.55 2.09 0.00", "Mo -3.60 2.08 0.00"], "next_states_found": [{"higher_by_eV": {"HSE06": 0.52}, "net_spin_μB": 1, "structure": "One Mo lies in the sheet's middle plane, in a hollow, with 1 Si at 2.46 Å, 2 Mo at 2.62 Å and 6 Te at 2.69 (×2), 2.73 (×2) and 2.81 (×2) Å. One Si lies 1.00 Å sideways from a site of Mo, with 3 Mo at 2.46, 2.66 and 2.88 Å and 4 Te at 2.54 (×2) and 2.80 (×2) Å. From it, that site's other neighbours are 2 Te at 3.62 Å. Its moments are opposed (a broken-symmetry state), so this isn't a true gap between multiplets."}, {"higher_by_eV": {"HSE06": 0.62}, "net_spin_μB": 1, "structure": "One Mo lies in the sheet's middle plane, in a hollow, with 1 Si at 2.49 Å, 2 Mo at 2.60 Å and 6 Te at 2.68 (×2), 2.72 (×2) and 2.85 (×2) Å. One Si lies 1.10 Å sideways from a site of Mo, with 3 Mo at 2.49, 2.61 and 2.95 Å and 4 Te at 2.56 (×2) and 2.84 (×2) Å. From it, that site's other neighbours are 2 Te at 3.66 Å. Its moments are opposed (a broken-symmetry state), so this isn't a true gap between multiplets."}]}], "lowest_neutral_shapes_of_the_search": [{"method": "r²SCAN+rVV10, roughly, in the small cell", "above_the_lowest_eV": 0.0, "net_spin_μB": 0, "structure": "One Si lies in the sheet's middle plane, in a hollow, with 3 Mo at 2.37 Å and 6 Te at 2.73 (×3) and 2.75 (×3) Å."}, {"method": "r²SCAN+rVV10, roughly, in the small cell", "above_the_lowest_eV": 0.72, "net_spin_μB": 0, "structure": "One Mo lies in the sheet's middle plane, in a hollow, with 1 Si at 2.46 Å, 2 Mo at 2.60 Å and 6 Te at 2.70 (×2), 2.73 (×2) and 2.85 (×2) Å. One Si lies 1.04 Å sideways from a site of Mo, with 3 Mo at 2.46, 2.69 and 2.85 Å and 4 Te at 2.55 (×2) and 2.82 (×2) Å. From it, that site's other neighbours are 2 Te at 3.62 Å. Of the host's atoms, these have drawn together: Mo–Mo from 3.54 to 3.17 Å."}, {"method": "r²SCAN+rVV10, roughly, in the small cell", "above_the_lowest_eV": 0.99, "net_spin_μB": 2, "structure": "One Mo lies in the sheet's middle plane, in a hollow, with 1 Si at 2.47 Å, 2 Mo at 2.62 Å and 6 Te at 2.70 (×2), 2.74 (×2) and 2.85 (×2) Å. One Si lies 1.03 Å sideways from a site of Mo, with 3 Mo at 2.47, 2.67 and 2.90 Å and 4 Te at 2.56 (×2) and 2.84 (×2) Å. From it, that site's other neighbours are 2 Te at 3.64 Å. Of the host's atoms, these have drawn together: Mo–Mo from 3.54 to 3.17 Å."}, {"method": "r²SCAN+rVV10, roughly, in the small cell", "above_the_lowest_eV": 1.34, "net_spin_μB": 0, "structure": "One Si lies 0.60 Å from the sheet's middle plane, in a hollow, with 3 Mo at 2.32, 2.36 and 2.62 Å and 4 Te at 2.51, 2.67 (×2) and 2.76 Å. Of the host's atoms, these have drawn together: Mo–Mo from 3.54 to 3.10 Å and Mo–Mo from 3.54 to 3.18 Å. Of the host's atoms, these have drawn apart: Mo–Te from 2.72 to 3.97 Å."}], "run_times": ["r²SCAN+rVV10 single point in our DFT code (36 atoms): 14 s on 4 vCPUs (AMD EPYC).", "r²SCAN+rVV10 rough relaxations of the search, up to eight in turn, in our DFT code, 19 runs (37 atoms): 50 to 2,962 s each on 4 vCPUs (AMD EPYC, Intel Xeon).", "relaxations with a learned potential, and not DFT (37 atoms): 4 s on one shared H100.", "relaxations with the learned potential PET-MAD, and not DFT (37 atoms): 113 s on 16 vCPUs (AMD EPYC).", "r²SCAN+rVV10 single point in our DFT code, 6 runs (108 to 109 atoms): 43 to 190 s each on 16 vCPUs (AMD EPYC, Intel Xeon).", "r²SCAN+rVV10 relaxation in our DFT code, 17 runs (109 atoms): 73 to 2,958 s each on 16 vCPUs (AMD EPYC, AMD EPYC 9755, Intel Xeon).", "HSE06 single point in our DFT code (108 atoms): 14 s on one H100.", "HSE06 relaxation in our DFT code, 18 runs (109 atoms): 14 to 65 s each on one H100.", "HSE06 search for a lower electronic state in our DFT code, 4 runs (109 atoms): 56 to 179 s each on one H100.", "r²SCAN+rVV10 search for a lower electronic state in our DFT code, 4 runs (109 atoms): 379 to 961 s each on 16 vCPUs (AMD EPYC, Intel Xeon).", "screened hybrid single point in our DFT code (108 atoms): 31 s on one H200.", "screened hybrid single point with a search for a lower electronic state in our DFT code, 4 runs (109 atoms): 55 to 150 s each on one H100.", "rev-vdW-DF2 single point in our DFT code (108 atoms): 26 s on 16 vCPUs (AMD EPYC).", "rev-vdW-DF2 relaxation with a search for a lower electronic state in our DFT code, 4 runs (109 atoms): 58 to 753 s each on 16 vCPUs (AMD EPYC, Intel Xeon).", "r²SCAN+rVV10 spin–orbit single point in our DFT code (108 atoms): 15 s on one H200.", "r²SCAN+rVV10 spin–orbit single point with a search for a lower electronic state in our DFT code, 4 runs (109 atoms): 35 to 60 s each on one H100."]}